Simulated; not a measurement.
{"formula": "Zn2GaSbO6", "space_group": "R3", "property": "Pockels effect", "method": {"name": "r²SCAN perturbation theory for χ⁽²⁾, the Raman tensors, the Born charges and the vibrations at Γ, in a clamped cell at 0 K and at low optical frequency", "program": "The DFT code, with our own scripts for combining those by Veithen, Gonze and Ghosez's formula", "known_error": "In our tests on ten bulk crystals with gaps over 1.5 eV in r²SCAN, a main entry was typically 16% from the measured one and 0.6 to 1.3 times it, but three or four times off against films of AlN and GaN, and other entries were rougher."}, "notes": ["r is in Voigt's notation, with x along a and z along c. Symmetry gives the entries that aren't listed, and all change sign in the inverted crystal.", "Each largest value is over all polarisations of the light and directions of the field. The field's sense, which isn't given, is the one that makes r positive, and its parts' signs follow that.", "A field E changes the refractive index n by −n³rE/2.", "r²SCAN can make the gap of an oxide of Zn far too narrow and the electrons' response too large, as in our tests it made ZnO's d₃₃ three times what Zu et al. (arXiv:2304.14532) measured.", "The values leave out spin–orbit coupling.", "The remaining notes are on the crystal's structure and ground state.", "The gap of an oxide of Zn, Cd, In or tetravalent Sn in r²SCAN is often half the real one."], "values": {"largest_r_pm_per_V": 0.97, "largest_n3r_pm_per_V": 8.6, "largest_n3r_over_the_permittivity_along_the_field_pm_per_V": 0.56, "of_the_largest_r": {"light_polarised": "at θ = 72° from z and φ = 13° from x", "field": "at θ = 43° from z and φ = 7° from x", "electrons_part_pm_per_V": 0.3, "ions_part_pm_per_V": 0.66, "clamped_permittivity_along_the_field": 18.3, "vibrations_that_give_most": [{"frequency_cm-1": 235, "part_pm_per_V": 0.65, "kinetic_energy": "53% on Ga and 41% on O"}, {"frequency_cm-1": 313, "part_pm_per_V": 0.25, "kinetic_energy": "48% on Sb, 26% on O, 16% on Ga and 10% on Zn"}]}, "of_the_largest_n3r_over_the_permittivity": {"light_polarised": "at θ = 63° from z and φ = 13° from x", "field": "at θ = 73° from z and φ = 7° from x", "refractive_index": 2.067, "r_pm_per_V": 0.87, "electrons_part_pm_per_V": 0.3, "ions_part_pm_per_V": 0.57, "clamped_permittivity_along_the_field": 13.6, "vibrations_that_give_most": [{"frequency_cm-1": 170, "part_pm_per_V": 0.3, "kinetic_energy": "67% on Zn and 29% on O"}, {"frequency_cm-1": 237, "part_pm_per_V": 0.24, "kinetic_energy": "47% on O, 34% on Ga and 13% on Sb"}]}, "r_pm_per_V": {"r13": -0.8, "r51": -0.51, "r11": -0.32, "r22": 0.22, "r33": 0.14, "r41": -0.06}, "electrons_parts_pm_per_V": {"r13": -0.26, "r51": -0.27, "r11": -0.14, "r22": -0.11, "r33": 0.04, "r41": 0.0}, "ions_parts_pm_per_V": {"r13": -0.55, "r51": -0.25, "r11": -0.19, "r22": 0.33, "r33": 0.09, "r41": -0.06}, "refractive_indices_for_light_polarised": {"across c": 2.074, "along c": 2.042}}, "structure": {"cell": {"a": 5.153, "c": 13.606}, "sites": [["Zn", "3a", 0, 0, 0], ["Zn", "3a", 0, 0, 0.4988], ["Ga", "3a", 0, 0, 0.2207], ["Sb", "3a", 0, 0, 0.7173], ["O", "9b", 0.0441, 0.3502, 0.7903], ["O", "9b", 0.0438, 0.6926, 0.2902]], "relaxed_in": "r²SCAN", "starting_structure": "a calculated one from the Alexandria database"}, "ground_state": {"method": "r²SCAN", "program": "dft", "energy_above_hull_meV_per_atom": 42, "magnetic_order": "none"}, "notes_on_the_results": {"notes": ["The electrons' response keeps r²SCAN's own gap, which is about 2.3 eV on its k-mesh, though a mesh can miss the band edges. The cell is clamped, as above its acoustic resonances, so the part that a piezoelectric strain adds is left out.", "The product n³r is largest for about the same light and field as r."]}, "run_times": {"this_property": ["r²SCAN DFPT Raman tensors and χ⁽²⁾ with their ground state (10 atoms, 5×5×5 k-mesh, further k-points of its own for the field's response): 2.4 min on 16 vCPUs (Intel Xeon).", "r²SCAN DFPT Γ-point phonons, permittivity and Born charges with their ground state (10 atoms, 162 k-points, further k-points of its own for the field's response): 39 s on 16 vCPUs (Intel Xeon).", "Together these used 49 vCPU-minutes."]}}